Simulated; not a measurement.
{"formula": "BaCuAsS4", "space_group": "I-4", "property": "band gap", "method": {"name": "HSE06, without phonons or spin–orbit coupling, but for the values that name the coupling", "program": "dft", "known_error": "In our tests on 80 compounds of Cu or Ag, HSE06 missed the measured gap by 0.35 eV on average, and was usually too narrow."}, "values": {"band_gap_eV": 2.07, "gap_type": "direct", "valence_top_at": "Γ", "conduction_bottom_at": "Γ", "least_direct_gap_eV": 2.07, "band_gap_with_spin_orbit_eV": 2.07}, "structure": {"cell": {"a": 6.86, "c": 7.837}, "sites": [["Ba", "2a", 0, 0, 0], ["Cu", "2b", 0, 0, 0.5], ["As", "2c", 0, 0.5, 0.25], ["S", "8g", 0.1514, 0.2479, 0.3664]], "relaxed_in": "r²SCAN+rVV10", "starting_structure": "a calculated one from the Alexandria database"}, "ground_state": {"method": "r²SCAN+rVV10", "program": "dft", "energy_above_hull_meV_per_atom": 115, "band_gap_eV": 1.25, "magnetic_order": "none"}, "notes_on_the_results": {"notes": ["Spin–orbit coupling doesn't change the gap in r²SCAN on this structure, and so is taken not to change HSE06's."]}, "run_times": {"this_property": ["HSE06 single point with band energies (7 atoms, 108 k-points, bands at 4 k-points): 20 s on 16 vCPUs (AMD EPYC).", "r²SCAN single point, 2 runs (7 atoms): 8 s (4×4×4 k-mesh) and 9 s (192 k-points) on 4 vCPUs (AMD EPYC).", "r²SCAN single point with band energies, 2 runs (7 atoms, 4×4×4 k-mesh): 7 s (bands at 3 k-points) and 14 s (bands at 54 k-points) on 4 vCPUs (AMD EPYC).", "r²SCAN+SOC single point with band energies (7 atoms, 4×4×4 k-mesh, with a search for the band edges over many further k-points): 38 s on 16 vCPUs (Intel Xeon).", "Together these used 18 vCPU-minutes.", "Of these, the runs added for a study of the band edges with spin–orbit coupling (methods run: r²SCAN, r²SCAN+SOC) used 13 vCPU-minutes.", "A calculation may also rest on runs that weren't added for it."]}}